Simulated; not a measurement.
{"material": "amorphous SiO₂/largely crystalline HfO₂ with an oxide layer of 75% Po and 25% Dy", "family": "dipole layers between amorphous silica and largely crystalline hafnia", "design": {"dopant": "Dy", "codopant": "Po", "share": 75}, "added_cations_1e14_per_cm2": {"Dy": 1.81, "Po": 5.44}, "method": "Learned potentials made this structure. NEP89 quenched the two films, and PET-MAD relaxed them, and then, with every mass set to 25 u, melted the middle of the stack at 5000 K, held it at 3200 K for 4.5 ps, cooled it to 1400 K in 9 ps and then to 100 K, and relaxed it. r²SCAN in our DFT code at 500 eV (PAW, Γ point, dipole correction) then relaxed it for up to 12 steps, towards 0.12 eV/Å. Atoms tagged 0 stayed where the potentials put them, and those tagged 2 moved as one body. The undoped stacks' and crystalline oxides' values were calculated beforehand in our DFT code, with the same PAW files. A threshold shift is the vacuum step of a blank, which is the same stack with a layer of HfO₂, less this stack's. The learned potential is poor for open 4f shells, so it melted Y in place of Dy, and only the DFT relaxation tells the two apart. There Dy is trivalent, with its 4f electrons held in the core, so their levels are left out of the gap.", "check_against_measurements": "This method missed its check: for six elements, differences between mean shifts were 0.32 V off, where 0.25 was allowed and predicting no change gives 0.44. That supports a large change's direction, and not its size. The other quantities are unchecked. Measured with Dy alone, in other stacks: about −0.25 V from a 1 nm cap, of which an unknown share reached the interface (Van Elshocht et al., Journal of Vacuum Science and Technology B 27, 209, 2009). No measured shift was compared for Po.", "limits": "There is no silicon channel, gate metal or fixed charge, and the layer was put at the interface by hand. The potentials have no explicit long-range electrostatics. PET-MAD's energies favour large dipoles more than r²SCAN's do, so it probably exaggerates differences between layers. The slab's free faces can set its gap. The melt's height is fixed by an assumed volume for each oxide, which the added thickness mostly repeats.", "note": "This is one small glass. Its step scatters from glass to glass by 0.6 to 1.2 V, depending on the layer, so only the mean of many is a prediction. A state's shares are as our DFT code divides it among the atoms, and another division would give other shares.", "caution": "Some of these results are doubtful; see the notes after them.", "zero_of_the_shifts": "The blank only adds HfO₂ to HfO₂, which should shift nothing, yet its vacuum step lies 0.26 ± 0.05 V from that of the stack with no layer, for an unknown cause. So the zero of these shifts is unsure by about that much, and those from the blank were mostly more negative than the measured ones.", "threshold_shift_of_all_cells_V": {"mean": -0.756, "standard_error": 0.068, "cells": 127, "mean_from_the_stack_with_no_layer": -0.495}, "r2SCAN": {"vacuum_step_hafnia_less_silica_eV": -1.569, "slab_gap_eV": 1.122, "highest_filled_state_shares": {"O": 0.94, "Si": 0.06, "Hf": 0.0, "Po": 0.0, "Dy": 0.0}, "lowest_empty_state_shares": {"O": 0.46, "Si": 0.03, "Hf": 0.01, "Po": 0.5, "Dy": 0.0}, "threshold_shift_V": -0.256, "largest_force_left_eV_per_angstrom": 0.765, "dopants": {"Dy": {"effective_coordination_number": 5.41, "oxygen_bond_angstrom": 2.284, "share_of_its_oxygens_on_Si": 0.2, "share_of_its_oxygens_on_Hf": 0.7}, "Po": {"effective_coordination_number": 3.43, "oxygen_bond_angstrom": 2.042, "share_of_its_oxygens_on_Si": 0.4, "share_of_its_oxygens_on_Hf": 0.5}}, "Si_O_Si_bridges": 41, "oxygens_on_one_Si": 14, "O_O_bonds": 0}, "structure_from_the_learned_potentials": {"cell_angstrom": [10.5, 10.5, 30.0], "elements": "O Si O O O O O O Si Si O O O Si O O O Si O O Si O O O Si Si O Si Si Si Si O O O O O O Si Si O Si O Si O O O O O Si Si O O O Si O O O Si O O Si O Si O O Si Si O O O O O Hf O O O Hf O O O O O O O O O Hf O Hf O O O O O O O Hf O O O O O Hf O Hf O O O Hf O Hf Hf Hf O O O Hf O Hf Hf O O O Hf Hf O Hf O Hf O O Hf O O O Hf O Hf Hf Hf O Hf O O Po O O O O O O O Po Po O O O O Dy O O Dy O Po Po O Po", "tags": "11000011000111110101000110110001100010001001010111000100100101010110100021211122221122221212212211122111121222221212111121122122212211111212211111111111111111111111111", "positions_angstrom": [[9.242, 4.524, 12.75], [0.827, 1.042, 9.502], [7.84, 9.416, 5.922], [8.157, 5.403, 7.711], [1.144, 0.239, 6.169], [3.814, 4.537, 5.909], [5.193, 7.333, 12.353], [7.943, 1.446, 7.348], [5.002, 1.686, 6.444], [2.759, 5.348, 6.872], [5.724, 2.92, 5.698], [2.762, 6.992, 11.24], [2.884, 1.853, 11.711], [3.229, 0.362, 11.041], [6.764, 5.065, 12.113], [4.07, 2.197, 16.081], [7.448, 3.324, 9.22], [8.33, 5.411, 11.749], [1.737, 1.59, 8.291], [1.336, 9.442, 20.278], [8.158, 5.497, 6.084], [0.932, 2.723, 5.971], [3.029, 6.828, 6.29], [8.945, 5.126, 10.22], [5.355, 8.909, 12.111], [9.995, 9.21, 8.974], [9.991, 8.438, 10.4], [1.539, 2.84, 11.618], [6.322, 9.556, 6.488], [4.019, 7.942, 6.906], [8.679, 4.283, 8.762], [5.141, 5.606, 10.29], [6.571, 9.389, 13.1], [1.177, 5.092, 6.771], [6.14, 9.698, 8.106], [0.122, 8.522, 5.926], [0.656, 2.606, 13.018], [4.744, 5.787, 8.768], [5.435, 4.437, 6.153], [9.903, 0.354, 9.024], [5.256, 5.755, 11.911], [5.652, 0.36, 5.828], [0.051, 3.935, 6.548], [9.789, 0.784, 19.049], [9.838, 3.474, 7.943], [6.848, 0.941, 9.87], [8.956, 8.503, 7.962], [1.736, 0.004, 10.455], [10.382, 3.899, 13.743], [7.015, 1.908, 8.511], [4.578, 7.365, 8.342], [5.369, 8.294, 6.074], [9.338, 4.465, 5.595], [9.111, 8.18, 17.09], [8.583, 6.984, 5.684], [2.973, 9.179, 6.815], [0.53, 2.298, 10.468], [1.333, 9.26, 6.772], [5.412, 1.902, 7.989], [1.787, 4.415, 11.4], [9.041, 8.372, 6.34], [6.008, 9.067, 10.618], [1.845, 1.586, 6.671], [4.902, 0.357, 18.477], [5.596, 4.886, 7.715], [8.858, 1.949, 15.599], [5.78, 10.281, 9.544], [3.397, 1.702, 6.261], [8.278, 7.004, 12.176], [3.217, 5.222, 8.455], [0.969, 8.95, 8.329], [6.674, 5.241, 5.454], [6.547, 7.731, 24.119], [6.237, 7.441, 18.59], [0.003, 5.992, 24.493], [7.67, 1.375, 14.656], [2.08, 7.759, 16.578], [2.835, 5.89, 17.04], [2.445, 9.489, 24.54], [5.25, 9.48, 24.489], [2.764, 4.233, 22.716], [0.044, 4.244, 22.53], [4.145, 9.422, 20.874], [4.248, 0.298, 9.798], [2.446, 5.983, 24.534], [8.02, 0.734, 22.729], [6.546, 0.732, 24.116], [7.692, 9.485, 24.546], [0.052, 4.465, 20.458], [0.05, 0.735, 22.533], [8.055, 7.373, 16.139], [10.496, 2.496, 24.484], [2.77, 0.734, 22.725], [9.784, 9.143, 13.71], [5.3, 7.725, 22.531], [8.022, 7.738, 22.735], [5.322, 0.557, 20.368], [4.448, 2.424, 20.837], [5.593, 6.379, 15.601], [5.293, 4.23, 22.523], [2.44, 2.488, 24.535], [9.301, 9.196, 20.879], [8.232, 9.916, 19.418], [9.245, 6.09, 20.815], [8.492, 2.608, 19.024], [0.052, 7.75, 22.54], [2.447, 7.298, 14.648], [8.016, 4.24, 22.723], [3.884, 5.982, 23.006], [7.687, 2.485, 24.535], [9.134, 5.988, 23.019], [1.296, 4.237, 24.113], [2.314, 6.056, 13.186], [5.299, 0.727, 22.528], [1.496, 7.338, 18.615], [5.249, 5.976, 24.485], [5.383, 7.757, 20.413], [8.374, 2.217, 17.078], [2.581, 5.644, 19.132], [7.798, 5.874, 19.149], [5.245, 2.483, 24.482], [4.316, 4.468, 18.694], [6.067, 3.671, 15.186], [1.302, 7.738, 24.123], [1.296, 0.737, 24.118], [5.349, 10.458, 15.726], [3.885, 9.484, 23.012], [7.692, 5.981, 24.544], [9.13, 2.489, 23.01], [9.357, 4.477, 18.801], [0.002, 9.496, 24.504], [3.88, 2.484, 23.005], [9.508, 2.714, 20.837], [3.968, 9.862, 12.166], [6.625, 9.352, 20.487], [0.248, 7.734, 20.284], [4.13, 5.1, 12.85], [6.542, 4.232, 24.111], [3.6, 0.339, 17.034], [9.138, 9.488, 23.024], [2.77, 7.736, 22.728], [5.278, 4.281, 20.421], [6.995, 3.84, 19.598], [1.594, 3.954, 19.33], [1.088, 6.38, 10.415], [10.107, 0.879, 15.578], [2.108, 0.81, 18.247], [9.166, 7.564, 18.663], [1.314, 6.079, 20.768], [9.481, 3.342, 14.984], [0.071, 8.283, 16.482], [0.475, 6.59, 12.265], [8.522, 8.994, 12.092], [7.376, 5.417, 15.407], [3.992, 6.069, 20.707], [2.073, 9.951, 15.628], [7.107, 5.022, 17.339], [6.526, 6.044, 20.693], [5.974, 8.434, 16.627], [3.766, 8.741, 17.1], [8.13, 9.479, 17.409], [4.466, 4.516, 16.579], [7.232, 1.155, 19.74], [1.119, 0.884, 20.013], [5.601, 1.684, 14.633], [1.066, 4.844, 14.226], [0.798, 0.036, 14.212]]}, "structure_after_r2SCAN": {"cell_angstrom": [10.5, 10.5, 30.0], "elements": "O Si O O O O O O Si Si O O O Si O O O Si O O Si O O O Si Si O Si Si Si Si O O O O O O Si Si O Si O Si O O O O O Si Si O O O Si O O O Si O O Si O Si O O Si Si O O O O O Hf O O O Hf O O O O O O O O O Hf O Hf O O O O O O O Hf O O O O O Hf O Hf O O O Hf O Hf Hf Hf O O O Hf O Hf Hf O O O Hf Hf O Hf O Hf O O Hf O O O Hf O Hf Hf Hf O Hf O O Po O O O O O O O Po Po O O O O Dy O O Dy O Po Po O Po", "tags": "11000011000111110101000110110001100010001001010111000100100101010110100021211122221122221212212211122111121222221212111121122122212211111212211111111111111111111111111", "positions_angstrom": [[9.402, 4.542, 12.648], [0.819, 1.03, 9.493], [7.84, 9.416, 5.922], [8.157, 5.403, 7.711], [1.144, 0.239, 6.169], [3.814, 4.537, 5.909], [5.145, 7.298, 12.264], [7.958, 1.437, 7.351], [5.002, 1.686, 6.444], [2.759, 5.348, 6.872], [5.724, 2.92, 5.698], [2.906, 6.928, 10.962], [2.984, 1.813, 11.611], [3.235, 0.301, 10.976], [6.866, 5.067, 12.057], [4.449, 2.537, 15.51], [7.448, 3.324, 9.22], [8.438, 5.43, 11.687], [1.737, 1.59, 8.291], [1.889, 9.873, 19.755], [8.158, 5.497, 6.084], [0.932, 2.723, 5.971], [3.029, 6.828, 6.29], [9.02, 5.143, 10.165], [5.342, 8.886, 12.111], [9.995, 9.21, 8.974], [9.89, 8.523, 10.411], [1.676, 2.822, 11.525], [6.322, 9.556, 6.488], [4.019, 7.942, 6.906], [8.679, 4.283, 8.762], [5.178, 5.552, 10.273], [6.494, 9.281, 13.183], [1.177, 5.092, 6.771], [6.14, 9.698, 8.106], [0.122, 8.522, 5.926], [0.916, 2.748, 12.964], [4.744, 5.787, 8.768], [5.435, 4.437, 6.153], [9.903, 0.354, 9.024], [5.342, 5.717, 11.885], [5.652, 0.36, 5.828], [0.051, 3.935, 6.548], [10.333, 1.231, 18.492], [9.838, 3.474, 7.943], [6.839, 0.949, 9.877], [8.956, 8.503, 7.962], [1.724, -0.021, 10.438], [10.633, 4.033, 13.623], [7.035, 1.902, 8.483], [4.578, 7.365, 8.342], [5.369, 8.294, 6.074], [9.338, 4.465, 5.595], [9.509, 8.571, 16.558], [8.583, 6.984, 5.684], [2.973, 9.179, 6.815], [0.56, 2.283, 10.478], [1.333, 9.26, 6.772], [5.412, 1.902, 7.989], [2.011, 4.359, 11.144], [9.041, 8.372, 6.34], [6.046, 9.089, 10.644], [1.845, 1.586, 6.671], [5.383, 0.951, 18.02], [5.596, 4.886, 7.715], [9.167, 2.061, 15.311], [5.793, 10.277, 9.539], [3.397, 1.702, 6.261], [8.391, 6.991, 12.174], [3.217, 5.222, 8.455], [0.969, 8.95, 8.329], [6.674, 5.241, 5.454], [7.111, 8.18, 23.586], [6.801, 7.802, 18.027], [0.567, 6.441, 23.959], [8.132, 1.558, 14.155], [2.656, 8.204, 16.198], [3.344, 6.301, 16.465], [3.009, 9.938, 24.006], [5.814, 9.929, 23.955], [3.328, 4.682, 22.182], [0.608, 4.693, 21.996], [4.705, 9.865, 20.341], [4.238, 0.221, 9.733], [3.01, 6.432, 24.0], [8.584, 1.183, 22.195], [7.11, 1.181, 23.582], [8.256, 9.934, 24.012], [0.593, 4.905, 19.924], [0.614, 1.184, 21.999], [8.582, 7.645, 15.616], [11.06, 2.945, 23.95], [3.333, 1.182, 22.191], [9.642, 9.226, 13.519], [5.864, 8.174, 21.997], [8.586, 8.187, 22.201], [5.883, 1.011, 19.881], [4.977, 2.884, 20.319], [6.07, 6.598, 15.151], [5.857, 4.679, 21.99], [3.004, 2.937, 24.001], [9.826, 9.646, 20.304], [8.76, 10.386, 18.85], [9.793, 6.535, 20.269], [8.98, 3.053, 18.533], [0.616, 8.198, 22.006], [2.487, 7.796, 14.184], [8.58, 4.688, 22.189], [4.448, 6.432, 22.473], [8.251, 2.934, 24.001], [9.698, 6.437, 22.485], [1.86, 4.686, 23.579], [2.468, 6.277, 12.986], [5.863, 1.176, 21.994], [1.993, 7.785, 18.043], [5.813, 6.425, 23.951], [5.917, 8.196, 19.857], [8.491, 2.271, 16.737], [3.118, 6.053, 18.588], [8.324, 6.308, 18.674], [5.809, 2.932, 23.948], [4.833, 4.879, 18.125], [6.61, 3.873, 14.855], [1.866, 8.187, 23.589], [1.86, 1.186, 23.584], [5.843, 10.857, 15.355], [4.449, 9.933, 22.478], [8.256, 6.43, 24.01], [9.693, 2.938, 22.476], [9.906, 4.877, 18.273], [0.566, 9.945, 23.97], [4.444, 2.933, 22.471], [10.099, 3.131, 20.294], [3.948, 9.815, 12.113], [7.163, 9.764, 19.876], [0.771, 8.193, 19.781], [4.232, 5.09, 12.884], [7.106, 4.682, 23.578], [4.081, 0.766, 16.6], [9.702, 9.938, 22.49], [3.334, 8.185, 22.194], [5.782, 4.722, 19.891], [7.548, 4.293, 19.202], [2.139, 4.378, 18.795], [1.297, 6.115, 10.215], [10.477, 1.076, 15.342], [2.594, 1.312, 17.794], [9.731, 7.987, 18.086], [1.864, 6.527, 20.192], [9.794, 3.531, 14.912], [0.48, 8.858, 15.88], [0.626, 6.556, 11.994], [8.491, 8.997, 11.963], [7.858, 5.66, 15.034], [4.518, 6.496, 20.143], [2.576, 10.259, 15.41], [7.691, 5.3, 16.928], [7.055, 6.507, 20.197], [6.483, 8.748, 15.989], [4.394, 9.082, 16.713], [8.511, 9.837, 16.839], [4.836, 4.772, 15.985], [7.793, 1.601, 19.358], [1.632, 1.31, 19.537], [6.065, 1.98, 14.176], [1.251, 5.09, 14.052], [0.92, -0.297, 14.223]]}, "notes_on_the_results": {"known_limit": "Where our DFT code holds a lanthanide's 4f shell in the core, it uses pslibrary's PAW files with an added f projector. That projector was set by agreement with VASP, so a repeat in VASP isn't wholly independent. "}, "run_times": ["melt and quench of 2 cells with the learned potential PET-MAD, 64 runs (167 atoms): 2,096 to 4,806 s each on 4 vCPUs (AMD EPYC, Intel Xeon).", "r²SCAN relaxation in our DFT code, 128 runs (167 atoms): 538 to 2,374 s each on 16 vCPUs (AMD EPYC, Intel Xeon).", "HSE06 single point in our DFT code, 4 runs (167 atoms): 766 to 1,958 s each on 16 vCPUs (AMD EPYC, Intel Xeon)."]}